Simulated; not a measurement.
{"formula": "Ca4GdO(BO3)3", "space_group": "Cm", "property": "relaxed structure and ground state", "method": {"name": "r²SCAN+D4", "program": "dft", "in_general": "The crystal is relaxed with density functional theory in a plane-wave PAW code, using r²SCAN+D4, with spin. That is r²SCAN, a meta-GGA functional, with the D4 correction for dispersion forces. DFT starts from a learned potential's guess (PET-MAD or PET-OMat) where that lies near the starting structure, and from the starting structure too where the guess goes far. A few collinear magnetic orders are tried wherever a moment survives, and the relaxation keeps the starting symmetry unless such an order lowers it. All this is at 0 K, for perfectly ordered crystals, without zero-point energy, spin–orbit coupling or a Hubbard U. D4 adds an attraction between pairs of atoms, whose strength goes by their elements, their numbers of neighbours and their estimated charges, and a term for triples. For many elements the pairs' strength can change abruptly with the number of neighbours, which put steps of up to 40 meV per atom in the energies of their measured crystals as we scaled the cells. Such steps turned up with Be, Na, Mg, K, Ca, Cr, Mn, Fe, Co, Ni, Rb, Sr, Tc, Ru, Pd, In, Sn, Cs, Ba, Eu, Re, Os, Tl and Pb, though seldom with some of them. Smaller ones, of up to about 7 meV per atom, also turned up with some of the other elements, most often Mo and W."}, "notes": ["The dispersion term of r²SCAN+D4 can change abruptly with an atom's number of neighbours. As we scaled measured crystals' cells, this put steps of up to 25 meV per atom in the energies of some with Ca. We didn't check this crystal or its elements' references for such a step. One could make its cell and energy wrong."], "structure": {"cell": {"a": 8.056, "b": 15.953, "c": 3.544, "beta": 101.28}, "sites": [["Ca", "4b", 0, 0.1126, 0], ["Ca", "4b", 0.1228, 0.3172, 0.329], ["Gd", "2a", 0.3591, 0, 0.6722], ["B", "2a", 0.7341, 0, 0.3732], ["B", "4b", 0.3099, 0.1943, 0.7556], ["O", "2a", 0.185, 0, 0.0919], ["O", "2a", 0.5597, 0, 0.2755], ["O", "4b", 0.1523, 0.1717, 0.5576], ["O", "4b", 0.3203, 0.4251, 0.4218], ["O", "4b", 0.3287, 0.2688, 0.9527], ["O", "4b", 0.4481, 0.1427, 0.7522]], "relaxed_in": "r²SCAN+D4", "starting_structure": "a measured one from the Crystallography Open Database", "before_relaxation": {"space_group": "Cm", "cell": {"a": 8.078, "b": 15.981, "c": 3.552, "beta": 101.26}, "sites": [["Ca", "4b", 0, 0.1127, 0], ["Ca", "4b", 0.1203, 0.3184, 0.3258], ["Gd", "2a", 0.3585, 0, 0.6737], ["B", "2a", 0.7347, 0, 0.3748], ["B", "4b", 0.3076, 0.1944, 0.7556], ["O", "2a", 0.1844, 0, 0.0949], ["O", "2a", 0.5609, 0, 0.2824], ["O", "4b", 0.151, 0.1724, 0.5591], ["O", "4b", 0.3196, 0.4254, 0.4227], ["O", "4b", 0.3275, 0.2684, 0.951], ["O", "4b", 0.4447, 0.143, 0.7518]]}}, "values": {"volume_Å3_per_atom": 12.41, "density_g_per_cm3": 3.79, "formation_energy_eV_per_atom": -3.247, "band_gap_eV": 4.99, "least_direct_gap_eV": 4.99, "magnetic_order": "antiferromagnetic", "net_spin_moment_μB_per_formula_unit": 0.0, "largest_atomic_spin_moment_μB": 6.84}, "measured": ["Measured at an unlisted temperature: a = 8.078 Å, b = 15.981 Å, c = 3.552 Å and β = 101.26° (Mougel et al., Journal of Materials Chemistry, 1998; COD 7209446). The relaxed volume is 0.7% smaller. In the measured cell, the relaxed fractional coordinates put every atom within 0.03 Å of its measured place."], "notes_on_the_results": {"notes": ["Relaxed Ca₄GdO(BO₃)₃: space group Cm, 18 atoms in the primitive cell, 12.41 Å³ per atom, 3.79 g/cm³", "Neighbours: Ca1 has 6 O at 2.31 to 2.37 Å [CaO₆ octahedron, angles 80 to 101°]. Ca2 has 7 O at 2.32 to 2.84 Å [1 more O at 2.96 Å]. Gd has 6 O at 2.23 to 2.41 Å [GdO₆ octahedron, angles 76 to 104°; 2 more O at 3.19 Å]. B1 and B2 have 3 O at 1.37 to 1.39 Å. O1 has 2 Gd at 2.23 and 2.25 Å and 2 Ca at 2.32 Å. O2 has 1 B at 1.38 Å and 2 Gd at 2.34 and 2.41 Å. O3 and O4 have 1 B at 1.37 to 1.38 Å and 3 Ca at 2.31 to 2.46 Å. O5 has 1 B at 1.37 Å and 4 Ca at 2.33 to 2.84 Å. O6 has 1 B at 1.39 Å, 2 Ca at 2.33 and 2.34 Å and 1 Gd at 2.39 Å. The shortest Ca–B distance is 2.74 Å, Ca–Ca 3.54 Å, Gd–Gd 3.54 Å and Ca–Gd 3.78 Å.", "Formation energy: −3.247 eV per atom, from fcc Ca (space group Fm-3m), ferromagnetic hcp Gd (space group P6_3/mmc), α-rhombohedral B (space group R-3m) and O₂ molecules.", "Magnetism: antiferromagnetic, with no net moment. Spins are opposed in all of the Gd–Gd pairs at 3.54 Å. The moments within atomic spheres, whose radii are about 0.4 of each atom's shortest bond and so grow with it, are Gd ±6.84 μB.", "This is the lowest state found from seven collinear starts. On the structure relaxed from parallel spins, rougher runs with fewer k-points give the states these energies in meV per Gd, by the share of Gd–Gd pairs that are opposed: this order (all at 3.54 Å, none at 8.06 Å and all at 8.94 Å), −2.1; all at 3.54 Å, all at 8.06 Å and half at 8.94 Å, −2.1; all at 3.54 Å, none at 8.06 Å and none at 8.94 Å, −2.1; half at 3.54 Å, all at 8.06 Å and half at 8.94 Å, −1.0; parallel, 0. With the full k-points, and relaxed only where that promised a gain, this state lies 2.1 meV per Gd below parallel spins. Relaxing this order promised next to no gain, so its structure is the one to which the parallel start relaxed. The list leaves out further states, from 0.0 up.", "Band gap (r²SCAN+D4): 4.99 eV, direct. That is in the zone of the magnetic cell, which is twice as large as the crystal's primitive cell and folds its bands."]}, "run_times": {"this_calculation": ["r²SCAN+D4 single point, 4 runs (18 atoms, spin-polarised): from 24 s (32 k-points, light settings) to 2.0 min (48 k-points) on 4 vCPUs, summing to 3.5 min.", "r²SCAN+D4 single point, 9 runs (spin-polarised): from 9 s (36 atoms, 16 k-points, light settings) to 1.9 min (36 atoms, 96 k-points) on 16 vCPUs, summing to 5.8 min.", "r²SCAN+D4 relaxation (18 atoms, 48 k-points, spin-polarised, 8 steps): 60 s on 16 vCPUs (AMD EPYC).", "r²SCAN+D4 single point with band energies, 2 runs (36 atoms, 96 k-points, spin-polarised): 90 s (bands at 27 k-points) and 2.2 min (bands at 66 k-points) on 16 vCPUs (AMD EPYC).", "Together these used 3.0 vCPU-hours."]}}